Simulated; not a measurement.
{"title": "The residual resistivity of Ti (hcp) with O between the sites, 6.2 for each 100 of all its sites", "composition, at.%": {"Ti": 94.1, "O": 5.9}, "the perfect crystal": "Ti (hcp), P6_3/mmc (194)", "series": ["The residual resistivity of Ti (hcp) with O between the sites", "The residual resistivity of Ti (hcp) with defects, about 6 for each 100 of all the crystal's sites", "The residual resistivity of conductors with O between the sites, about 6 for each 100 of all the crystal's sites"], "method": "The Kubo–Greenwood formula, summed by our own script on the levels and velocities of plane-wave PAW DFT in VASP 6.6.1, in r²SCAN, PBEsol and LDA, all on structures that PBEsol relaxed at 520 eV on 2×2×2 k-points. Each method has one self-consistent run on each cell, on 8 other inequivalent k-points, at 400 eV, with a Gaussian smearing of 0.1 eV and the PBE PAW datasets O and Ti_pv. The runs have no spin, and no moments were tried. A periodic cell conducts perfectly by itself, so each one's conductivity, as a mean over directions, was summed with an added scattering rate η of 0.1 to 0.5 eV (a Lorentzian's half width), and fitted to 1/(ρ + aη) + cη. The result is the cells' mean ρ, and the extrapolation is our own. The atoms are at rest, so it leaves out phonons, as well as grain boundaries, surfaces, spin–orbit coupling and localisation beyond the cell.", "structures found by": "Three supercells of different shapes each had 192 Ti sites. In each, 12 O atoms were put at random, but at least 2.45 Å apart, on images of one place. That place is the lowest that the learned potential PET-MAD found for a lone one, by relaxing it from 4 holes and points between neighbours. Each cell was shaken and relaxed on PET-MAD, and PBEsol then relaxed its atoms and its cell. The disorder is frozen in, and wasn't annealed. We didn't calculate whether the crystal would hold so much, or would hold it in this form, so a real film may instead have other defects, clusters or a second phase.", "our tests": "We compared about 680 of our results with about 3 defects for each 100 sites, in PBEsol, with the dilute limit by another method and program, which they needn't match exactly. In hosts with ample carriers, about 530 defects with no spin gave a median of 0.99 times that limit, with four fifths between 0.78 and 1.22 times, and all between 0.3 and 2.5. Another 70 weak scatterers, whose limit is under 5 µΩ·cm, gave 0.8 to 2.3 times, and 34 that were run with spin 0.2 to 1.9. In semimetals and other hosts with few carriers, 46 gave 0.1 to 3.3 times. That leaves out the cases that we call unresolved and ten whose guests lay in another place, and no larger amount was compared. The functionals share these errors, so their spread is no bound on them.", "lab check": "This method narrowly passed its lab check on crystals. r²SCAN (or PBEsol, for three with moments) was off by a factor of 1.32 on average, where our limit for passing is 1.35, against the measured residual resistivities of 21 crystals with 2 to 26% of vacancies or solutes. It gave 0.6 to 1.3 times the measured value, but 3.5 times for one nitride whose perfect crystal is unstable. It put in the right order all ten pairs that differ only in amount, and whose measured values differ by over 20%. None had interstitials or exchanged atoms, and none was of NiAl, TiN, Ru, Mo, Rh or Ir.", "doubts": ["Some of these results are doubtful; see the notes after them."], "results": {"r²SCAN": {"the same for the perfect crystal, which should give zero, µΩ·cm": 4.4, "states at the Fermi level, per eV and atom": 0.74, "the perfect crystal's states there": 0.77}}, "the methods' range, as % of their mean": 9, "the resistivity over the number of defects for each 100 of all the sites, µΩ·cm": {"r²SCAN": 9.2}, "each element's rough share of the states at the Fermi level within the atoms' spheres, in r²SCAN, %": {"Ti": 100, "O": 0}, "the first cell": {"vectors, Å": [[11.637, 0.004, 9.27], [-5.814, -10.053, 9.26], [5.814, -10.061, -9.268]], "atoms, Å": [["O", 5.8, -5.05, 0.0], ["O", 1.45, -2.53, 0.0], ["O", 1.46, -12.56, 9.26], ["O", 5.82, -15.07, 4.63], ["O", -2.91, -10.05, 9.25], ["O", 7.27, -12.58, -0.01], ["O", 7.27, -17.6, 4.64], ["O", 7.28, -12.56, 9.27], ["O", 2.91, -10.05, 13.9], ["O", 4.36, -7.56, 6.94], ["O", 5.84, -5.0, 9.27], ["O", 8.74, -5.05, 0.0], ["Ti", 1.45, -15.91, 1.15], ["Ti", 2.89, -16.75, 3.44], ["Ti", 0.01, -13.41, 1.16], ["Ti", 1.46, -14.25, 3.46], ["Ti", 0.0, -13.42, 5.77], ["Ti", 1.46, -14.26, 8.07], ["Ti", -1.45, -10.89, 5.77], ["Ti", 0.01, -11.73, 8.02], ["Ti", -2.9, -8.36, 5.79], ["Ti", -1.45, -9.22, 8.04], ["Ti", 2.88, -18.43, 1.18], ["Ti", 4.35, -19.26, 3.42], ["Ti", 4.36, -15.92, 5.83], ["Ti", 5.84, -16.77, 8.08], ["Ti", 2.9, -13.41, 1.15], ["Ti", 4.35, -14.24, 3.43], ["Ti", 2.89, -13.39, 5.8], ["Ti", 4.36, -14.25, 8.03], ["Ti", 1.45, -10.9, 1.14], ["Ti", 2.9, -11.73, 3.45], ["Ti", 1.46, -10.87, 5.77], ["Ti", 2.92, -11.72, 8.04], ["Ti", 1.44, -10.9, 10.47], ["Ti", 2.91, -11.72, 12.7], ["Ti", 0.0, -8.38, 1.15], ["Ti", 1.44, -9.22, 3.45], ["Ti", 0.01, -8.38, 5.77], ["Ti", 1.44, -9.19, 8.1], ["Ti", -0.01, -8.37, 10.44], ["Ti", 1.46, -9.2, 12.69], ["Ti", -1.45, -5.87, 5.79], ["Ti", 0.0, -6.69, 8.09], ["Ti", 4.33, -15.93, 1.17], ["Ti", 5.82, -16.76, 3.43], ["Ti", 2.9, -13.41, -3.48], ["Ti", 4.34, -14.25, -1.19], ["Ti", 7.28, -15.93, 5.83], ["Ti", 8.76, -16.74, 8.11], ["Ti", 5.81, -13.4, 1.19], ["Ti", 7.27, -14.22, 3.42], ["Ti", 5.84, -13.4, 5.84], ["Ti", 7.3, -14.23, 8.07], ["Ti", 5.84, -13.41, 10.48], ["Ti", 7.29, -14.26, 12.73], ["Ti", 4.35, -10.9, -3.48], ["Ti", 5.81, -11.72, -1.2], ["Ti", 4.34, -10.88, 1.16], ["Ti", 5.8, -11.69, 3.43], ["Ti", 4.38, -10.91, 5.76], ["Ti", 5.82, -11.7, 8.08], ["Ti", 4.37, -10.9, 10.47], ["Ti", 5.84, -11.74, 12.72], ["Ti", 2.9, -8.39, -3.48], ["Ti", 4.35, -9.21, -1.18], ["Ti", 2.9, -8.38, 1.16], ["Ti", 4.35, -9.22, 3.48], ["Ti", 2.91, -8.39, 5.75], ["Ti", 4.35, -9.23, 8.14], ["Ti", 2.91, -8.39, 10.43], ["Ti", 4.39, -9.21, 12.7], ["Ti", 8.72, -18.43, 5.85], ["Ti", 10.2, -19.26, 8.1], ["Ti", 1.45, -5.89, 1.18], ["Ti", 2.88, -6.7, 3.48], ["Ti", 1.44, -5.87, 5.77], ["Ti", 2.89, -6.71, 8.12], ["Ti", 7.27, -15.94, 1.19], ["Ti", 8.74, -16.76, 3.42], ["Ti", -0.01, -3.35, 1.2], ["Ti", 1.43, -4.19, 3.47], ["Ti", 5.8, -13.42, -3.47], ["Ti", 7.27, -14.25, -1.21], ["Ti", 10.19, -15.92, 10.44], ["Ti", 0.0, -16.75, 3.46], ["Ti", 8.77, -13.4, 5.83], ["Ti", 10.22, -14.24, 8.09], ["Ti", 8.74, -13.41, 10.46], ["Ti", -1.44, -14.25, 3.46], ["Ti", 7.27, -10.89, 1.19], ["Ti", 8.75, -11.71, 3.46], ["Ti", 7.28, -10.89, 5.8], ["Ti", 8.73, -11.71, 8.08], ["Ti", 7.28, -10.89, 10.47], ["Ti", 8.75, -11.72, 12.73], ["Ti", 7.27, -10.89, 15.07], ["Ti", -2.92, -11.73, 8.05], ["Ti", 5.8, -8.41, -3.49], ["Ti", 7.26, -9.21, -1.19], ["Ti", 5.81, -8.4, 1.19], ["Ti", 7.28, -9.21, 3.47], ["Ti", 5.83, -8.4, 5.76], ["Ti", 7.3, -9.2, 8.11], ["Ti", 5.85, -8.39, 10.43], ["Ti", 7.28, -9.2, 12.74], ["Ti", 5.82, -8.35, 15.08], ["Ti", -4.36, -9.19, 8.05], ["Ti", 4.34, -5.89, -3.48], ["Ti", 5.8, -6.72, -1.23], ["Ti", 4.36, -5.88, 1.21], ["Ti", 5.82, -6.71, 3.49], ["Ti", 4.35, -5.87, 5.76], ["Ti", 5.79, -6.68, 8.1], ["Ti", 4.39, -5.85, 10.45], ["Ti", 5.84, -6.7, 12.72], ["Ti", 10.2, -15.91, 5.83], ["Ti", 11.65, -16.75, 8.11], ["Ti", -2.91, -13.42, 5.77], ["Ti", 4.36, -4.2, -1.24], ["Ti", 2.89, -3.37, 1.22], ["Ti", 4.34, -4.18, 3.48], ["Ti", 2.91, -3.35, 5.79], ["Ti", 4.38, -4.16, 8.07], ["Ti", 8.72, -13.4, 1.2], ["Ti", 10.18, -14.23, 3.47], ["Ti", 1.45, -0.84, 1.2], ["Ti", 2.9, -1.66, 3.46], ["Ti", 7.26, -10.9, -3.47], ["Ti", 8.71, -11.72, -1.21], ["Ti", -0.02, -18.42, 1.19], ["Ti", 7.24, -9.21, -5.8], ["Ti", 11.66, -13.41, 5.79], ["Ti", 1.46, -14.23, -1.17], ["Ti", 10.2, -10.89, 1.18], ["Ti", 11.64, -11.71, 3.49], ["Ti", 10.19, -10.89, 5.79], ["Ti", 11.64, -11.72, 8.1], ["Ti", 10.2, -10.88, 10.44], ["Ti", 0.01, -11.73, 3.46], ["Ti", 8.72, -8.41, -3.48], ["Ti", 10.16, -9.23, -1.16], ["Ti", 8.73, -8.41, 1.2], ["Ti", 10.19, -9.21, 3.48], ["Ti", 8.74, -8.39, 5.79], ["Ti", 10.2, -9.21, 8.1], ["Ti", 8.75, -8.37, 10.44], ["Ti", -1.45, -9.21, 3.46], ["Ti", 1.45, -15.95, 5.79], ["Ti", 8.73, -6.73, -1.22], ["Ti", 7.27, -5.9, 1.21], ["Ti", 8.74, -6.71, 3.48], ["Ti", 7.31, -5.87, 5.8], ["Ti", 8.76, -6.71, 8.09], ["Ti", 7.3, -5.86, 10.46], ["Ti", 8.73, -6.7, 12.75], ["Ti", 13.09, -15.91, 5.8], ["Ti", 2.92, -16.74, -1.19], ["Ti", 5.8, -3.36, 1.21], ["Ti", 7.27, -4.19, 3.46], ["Ti", 5.82, -3.34, 5.81], ["Ti", 7.28, -4.16, 8.07], ["Ti", 11.65, -13.4, 1.21], ["Ti", 13.1, -14.24, 3.47], ["Ti", -1.46, -10.88, 10.46], ["Ti", 5.8, -1.66, 3.46], ["Ti", 10.17, -10.9, -3.47], ["Ti", 11.61, -11.7, -1.18], ["Ti", 13.09, -10.88, 5.79], ["Ti", 2.9, -11.72, -1.18], ["Ti", 11.63, -8.39, 1.17], ["Ti", 13.09, -9.21, 3.47], ["Ti", 11.64, -8.38, 5.79], ["Ti", 1.46, -9.21, -1.17], ["Ti", 10.18, -5.89, 1.22], ["Ti", 11.65, -6.71, 3.48], ["Ti", 10.2, -5.88, 5.8], ["Ti", 11.64, -6.7, 8.1], ["Ti", 10.19, -5.86, 10.45], ["Ti", -0.01, -6.71, 3.47], ["Ti", 2.92, -13.42, 10.47], ["Ti", 10.2, -4.2, 3.48], ["Ti", 8.75, -3.37, 5.81], ["Ti", 10.17, -4.2, 8.09], ["Ti", 8.75, -3.34, 10.46], ["Ti", -1.46, -4.19, 3.49], ["Ti", 7.28, -0.86, 5.85], ["Ti", 8.74, -1.68, 8.1], ["Ti", 13.08, -10.89, 1.18], ["Ti", 14.53, -11.73, 3.48], ["Ti", 5.8, -18.46, 5.85], ["Ti", 13.09, -9.22, -1.16], ["Ti", 14.53, -8.38, 1.17], ["Ti", 4.34, -9.21, -5.79], ["Ti", 7.27, -15.94, 10.46], ["Ti", 14.56, -6.71, 3.47], ["Ti", 13.09, -5.88, 5.78], ["Ti", 2.88, -6.72, -1.18], ["Ti", 11.63, -3.36, 5.81], ["Ti", 1.46, -4.2, -1.21], ["Ti", 4.37, -10.87, 15.09], ["Ti", 11.62, -1.69, 8.07], ["Ti", 15.98, -10.88, 1.2], ["Ti", 5.78, -11.73, -5.8]]}, "notes_on_the_results": {"doubts": ["In r²SCAN, PBEsol and LDA a higher range of η moves the value by over 20%.", "The perfect crystal should give zero, but gives 6.5 µΩ·cm in PBEsol and 6.9 µΩ·cm in LDA, as the fit can take low transitions between a crystal's own bands for scattering. This value may be too high by about as much."]}, "run_times": ["relaxations with the learned potential PET-MAD, and not DFT, 5 runs (57 to 204 atoms): 26 to 46 s each on 4 vCPUs (AMD EPYC, Intel Xeon).", "PBEsol relaxation, in VASP, 8 runs (192 to 204 atoms): 884 to 6,076 s each on 32 vCPUs (AMD EPYC, Intel Xeon).", "r²SCAN single point with optical matrix elements, in VASP, 6 runs (192 to 204 atoms): 3,721 to 6,739 s each on 32 vCPUs (AMD EPYC, Intel Xeon).", "PBEsol single point with optical matrix elements, in VASP, 6 runs (192 to 204 atoms): 2,459 to 4,513 s each on 32 vCPUs (AMD EPYC, Intel Xeon).", "LDA single point with optical matrix elements, in VASP, 6 runs (192 to 204 atoms): 2,189 to 7,196 s each on 32 vCPUs (AMD EPYC, Intel Xeon)."]}